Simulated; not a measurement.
{"formula": "LaInF6", "space_group": "Fm-3m", "property": "refractive index and optical absorption", "method": {"name": "r²SCAN by independent particles, moved to HSE06's gap, without excitons, local fields, phonons or spin–orbit coupling", "program": "dft", "known_error": "In our tests on 54 crystals with direct gaps over 1.2 eV, it missed the refractive index measured below the gap by 3% on average, while Abbe numbers were about a quarter too high, and absorption near the edge was often only half the measured."}, "notes": ["r²SCAN misplaces the f levels of La, so the transitions from or to them are unreliable.", "The onsets rest on HSE06's gap, which is too narrow in such halides, and leave out excitons, which lower a real edge and so take back part of that error. In our tests on five, that gap lay from 1.5 eV under the measured edge of absorption to 0.3 above it.", "The remaining notes are on the crystal's structure and ground state.", "The gap of a halide in r²SCAN is typically 25 to 35% too narrow, by our tests."], "caution": "Some of these results are doubtful; see the notes after them.", "values": {"refractive_index_at_long_wavelengths": 1.38, "electronic_permittivity": 1.91, "refractive_index_at_589_nm": 1.39, "abbe_number": 79, "onset_of_direct_absorption_at_1_per_μm_eV": 8.87, "onset_above_band_gap_eV": 0.72, "onset_of_direct_absorption_at_10_per_μm_eV": 8.95, "direct_absorption_at_589_nm_per_μm": 0, "efficiency_of_an_ideal_solar_cell_0.5_μm_thick_by_direct_absorption_percent": 0.0}, "structure": {"cell": {"a": 8.814}, "sites": [["La", "4a", 0, 0, 0], ["In", "4b", 0.5, 0.5, 0.5], ["F", "24e", 0.2644, 0, 0]], "relaxed_in": "r²SCAN", "starting_structure": "a calculated one from the Alexandria database"}, "ground_state": {"method": "r²SCAN", "program": "dft", "energy_above_hull_meV_per_atom": 93, "magnetic_order": "none"}, "notes_on_the_results": {"notes": ["Every transition is moved up by 1.35 eV, which makes the least direct gap 8.37 eV, as in HSE06. The band gap in HSE06 is 8.15 eV, and without phonons nothing is absorbed between the two.", "The transition across r²SCAN's least direct gap, at Γ, is forbidden or nearly so: its Kane energy 2|p|²/m is under 0.01 eV. The first transition at that point whose mean Kane energy is 1 eV or more lies 0.55 eV higher.", "Direct absorption that is under 1 per μm, but can still matter in a thick piece, begins at the least direct gap of 8.37 eV.", "Up to 15 eV, the mean ε₂, smoothed, has peaks of 1.8 at 9.8 eV, 2.7 at 11.2 eV and 1.7 at 13.0 eV.", "Spin–orbit coupling, which is left out, narrows the band gap by 0.07 eV, and may move the onsets by as much."]}, "run_times": {"this_property": ["HSE06 single point with band energies (8 atoms, 3×3×3 k-mesh, bands at 3 k-points): 8 s on 16 vCPUs (AMD EPYC).", "r²SCAN single point with independent-particle optics, 2 runs (8 atoms, 5×5×5 k-mesh): 6 s (1 k-point for the optics, 36 empty bands) and 25 s (50 empty bands) on 4 vCPUs (AMD EPYC).", "Together these used 4.2 vCPU-minutes."]}}